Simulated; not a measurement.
{"step": "CH2CHC* + O* → CH2CC* + OH*", "face": "Ir(211)", "about": "Part of a network of reactions for the thermal atomic layer deposition of Ir on itself. The slab was cut from the crystal at rev-vdW-DF2's lattice (a = 3.859 Å), and is 8.5 Å thick, with its lowest 50% of atoms held. It has (111) terraces three atoms wide, between (100) steps. In rev-vdW-DF2's tests of this slab with Cl, CO and an adatom, a finer k-mesh than the energies' moved an energy of adsorption by up to 0.008 eV (0.4%), a wider cell (where the site was the same) by 0.009 eV (0.5%), and more held layers by 0.02 eV (1.2%), where the percentages are of those energies' mean size.", "method": "Plane-wave PAW DFT in our DFT code. rev-vdW-DF2 made the structures and vibrations, from starts that learned potentials proposed, and r²SCAN+rVV10, optB88-vdW and RPBE are single points on those structures. optB88-vdW is close kin to rev-vdW-DF2, so their agreement shows little, and RPBE has no dispersion, so it binds large fragments too weakly. A star marks what is adsorbed. Each fragment is alone in its cell on a clean face, where a film that grows is crowded and rough. Energies are electronic, with no zero-point energy unless they say so. The slab is Ir72, with its lowest 36 atoms held, in a cell of 1.09 nm² by 25 Å, with a dipole correction. Its k-mesh is 2×2 shifted for structures and 3×3 shifted for energies, which are extrapolated from a Gaussian smearing of 0.2 eV. Each energy had a search for lower electronic states. rev-vdW-DF2's also tested for a magnet, and the other methods have spin only where it found one. Wavenumbers are with the slab held still, so by the reduced mass the stretch of a bond to one of its atoms is too low, by up to about half where that atom is much the lighter. Reactants and products are each at their lowest found, and apart, from runs that aren't among those timed here. Atoms count as bonded within 1.22 times the sum of their covalent radii plus 0.1 Å, and hollows of different stacking aren't told apart.", "search": "The learned potential PET-MAD began 18 scans and 40 guesses with the bonds half made, and refined the lowest, which it also tried at 24 other places. Another learned potential climbed from 32 copies of the lowest tops. DFT tried 3 of the lowest paths, and a lower one may exist. Moves between sites and conformers are taken to be faster than the step. One calculator jumped between all these structures, which is the likely cause of any warning on its trajectory's energy.", "known_errors": ["Against 15 barriers of small molecules on Ru, Rh, Ir and NiAl, derived from measurements (three are those of functionals that match molecular beams, one of them RPBE), the mean absolute error was 0.41 eV (46% of the mean size) in rev-vdW-DF2, 0.50 (55%) in r²SCAN+rVV10, 0.35 (39%) in optB88-vdW and 0.16 (18%) in RPBE. On average rev-vdW-DF2 put the 7 from the gas 0.56 eV (77%) too low, the 5 splittings on the surface 0.29 eV (31%) too low and the 3 recombinations 0.28 eV (22%) too high. In rev-vdW-DF2, 29 differences between them of over 0.2 eV (0.87 on average) were 58% off, and 86% had the right sign. So rev-vdW-DF2 missed our pass mark (0.2 eV and 25%, with differences under 50% off and 85% right in sign). RPBE met it. Trends between faces are barely tested. No measured case had a halogen, a precursor or a large ligand, or was on Mo or a silicide.", "A random 162 steps were searched again on PET-MAD alone, about three times as hard and from another seed. In rev-vdW-DF2 its top was over 0.1 eV lower (about 14% of a typical barrier) in 24, and that much higher in 11. Only 10 of the lower ones were converged saddles that lead to the products, and those were at most 0.5 eV lower.", "As a test of the program alone, VASP made r²SCAN+rVV10 single points on the same structures for 1099 steps of smaller fragments without spin. Its barriers differed from our DFT code's by a mean 0.004 eV (0.6% of their mean size), and by at most 0.03."], "outcome": "The top is a saddle that was converged on DFT's forces, with a negative curvature along its mode. DFT relaxations from its two sides gave the structures before and after it. Those could stop at 0.05 eV/Å, so either may be a shelf and no true minimum.", "top_above_the_reactants_eV": {"rev-vdW-DF2": 1.74, "r²SCAN+rVV10": 1.83, "optB88-vdW": 1.78, "RPBE": 1.79, "range": "0.09 eV, 5% of their mean size (0.09 eV without RPBE)"}, "reaction_energy_eV": {"rev-vdW-DF2": -0.09, "r²SCAN+rVV10": -0.18, "optB88-vdW": -0.05, "RPBE": -0.1, "range": "0.13 eV, 124% of their mean size (0.13 eV without RPBE)", "signs": "agree"}, "rates": {"about": "By transition-state theory, at kT/h over the highest in free energy of the top and the two sides, with no tunnelling, diffusion or count of equivalent paths. Where two fragments meet, a constant is per site, and is to be multiplied by both coverages. The adsorbate's atoms vibrate harmonically on a rigid slab, with imaginary modes and those under 50 cm⁻¹ raised to that, which understates the entropy of what is loosely bound.", "°C": [200, 300, 400], "forward": {"rev-vdW-DF2_zero_point_change_to_the_top_eV": -0.17, "rev-vdW-DF2_prefactor_over_the_top_at_300_°C_per_s": "1.3e+13", "log10_rate_constant_per_s": {"rev-vdW-DF2": [-3.7, -0.7, 1.4], "r²SCAN+rVV10": [-4.7, -1.5, 0.7], "optB88-vdW": [-4.2, -1.1, 1.1], "RPBE": [-4.3, -1.2, 1.0], "range": [1.0, 0.8, 0.7], "range_without_RPBE": [1.0, 0.8, 0.7]}}, "backward": {"rev-vdW-DF2_zero_point_change_to_the_top_eV": -0.17, "rev-vdW-DF2_prefactor_over_the_top_at_300_°C_per_s": "6.6e+12", "log10_rate_constant_per_s": {"rev-vdW-DF2": [-4.9, -1.7, 0.5], "r²SCAN+rVV10": [-6.8, -3.3, -0.9], "optB88-vdW": [-4.9, -1.7, 0.5], "RPBE": [-5.6, -2.4, -0.1], "range": [1.9, 1.6, 1.4], "range_without_RPBE": [1.9, 1.6, 1.4]}}}, "in_rev-vdW-DF2": {"apart": {"CH2CHC*": "C to 3 Ir; C to 1 Ir (×2)", "O*": "O to 2 Ir", "CH2CC*": "C to 3 Ir; C to 2 Ir; C to 1 Ir", "OH*": "O to 2 Ir"}, "along_the_path": {"before": {"eV_against_the_top_on_the_structures_mesh": -1.54, "parting_C2–H3_Å": 1.1, "forming_H3–O7_Å": 2.56, "bonded": "C to 3 Ir; C to 1 Ir (×2); O to 2 Ir"}, "top": {"eV_against_the_top_on_the_structures_mesh": 0.0, "parting_C2–H3_Å": 1.51, "forming_H3–O7_Å": 1.25, "bonded": "C to 3 Ir; C to 1 Ir (×2); O to 2 Ir"}, "after": {"eV_against_the_top_on_the_structures_mesh": -1.62, "parting_C2–H3_Å": 3.08, "forming_H3–O7_Å": 0.98, "bonded": "C to 3 Ir; C to 2 Ir; C to 1 Ir; O to 2 Ir"}}, "at_the_top": {"bonds_to_the_slab_Å": {"C1–Ir(s)": [2.04, 2.04, 2.08], "C2–Ir(s)": [2.25], "C4–Ir(s)": [2.16], "O7–Ir(s)": [2.04, 2.06]}, "own_bonds_Å": {"C1–C2": 1.44, "C2–C4": 1.46, "C4–H5": 1.1, "C4–H6": 1.09, "H3–O7": 1.25}, "bader_charge_e": -1.04, "bader_charges_e": {"C1": -0.36, "C2": -0.24, "H3": 0.43, "C4": -0.1, "H5": 0.06, "H6": 0.06, "O7": -0.87}, "work_function_eV": {"clean": 5.53, "with_it": 5.36}, "d_band_centre_of_the_bonded_atoms_when_clean_eV": -2.07, "largest_move_of_a_slab_atom_Å": 0.16, "wavenumbers_cm-1": "1819i 174 191 225 327 380 398 428 469 480 585 724 936 967 1032 1065 1230 1298 1404 2979 3066", "structure_Å": "C1 0.00 0.00 0.13; C2 -0.77 -0.67 1.15; H3 -2.02 0.05 1.60; C4 -0.23 -1.81 1.87; H5 0.85 -1.79 2.09; H6 -0.84 -2.22 2.68; O7 -3.27 0.06 1.48; Ir(s) -1.20 0.61 -1.39; Ir(s) 0.98 -1.17 -1.29; Ir(s) 1.27 1.43 -0.56; Ir(s) -2.64 -1.24 0.03; Ir(s) -0.53 -2.98 0.08; Ir(s) -4.70 0.57 0.09"}}, "run_times": ["a search for a fragment's poses with the learned potential PET-MAD (78 atoms): 320 s on 16 vCPUs (AMD EPYC).", "a search for a step's saddles with the learned potential PET-MAD (79 atoms): 1,062 s on 16 vCPUs (AMD EPYC).", "rev-vdW-DF2 search for a saddle and its ends in our DFT code, with the learned potential PET-MAD choosing the steps (79 atoms): 3,865 s on 16 vCPUs (Intel Xeon).", "rev-vdW-DF2 relaxation of a slab in our DFT code (72 atoms): 37 s on 16 vCPUs (AMD EPYC).", "rev-vdW-DF2 single point on a slab in our DFT code, with a search for lower electronic states, 3 runs (72 to 79 atoms): 23 to 318 s each on 16 vCPUs (AMD EPYC).", "r²SCAN+rVV10 single point on a slab in our DFT code, with a search for lower electronic states, 2 runs (72 to 79 atoms): 120 to 184 s each on 16 vCPUs (AMD EPYC).", "optB88-vdW single point on a slab in our DFT code, with a search for lower electronic states, 2 runs (72 to 79 atoms): 48 to 139 s each on 16 vCPUs (AMD EPYC, Intel Xeon).", "RPBE single point on a slab in our DFT code, with a search for lower electronic states, 2 runs (72 to 79 atoms): 37 to 56 s each on 16 vCPUs (AMD EPYC).", "searches for saddles and their ends with a learned potential, and not DFT (79 atoms): 18 s on one shared H100.", "rev-vdW-DF2 force constants of an adsorbate by finite differences in our DFT code, 2 runs (79 atoms): 432 to 643 s each on 16 vCPUs (AMD EPYC, Intel Xeon)."]}